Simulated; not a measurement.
{"property": "formation energy and charge levels of a defect in a 2D semiconductor or insulator", "host": "monolayer ZrS₂ (1T)", "formula": "ZrS2", "defect": "Si on a site of Zr", "symbol": "Si_Zr", "series": ["Atoms on a site of Zr, in monolayer ZrS₂, with what is put in changing", "Monolayers with Si on the site of a cation, with the host changing"], "method": "Plane-wave PAW DFT in our DFT code, on a free-standing monolayer that repeats only in its plane, with no symmetry and no vibrations. r²SCAN+rVV10 made 78 rough relaxations in a cell of 36 sites at one k-point, from different sites, remade bonds, random moves and net spins, and from the lowest neutral shapes among 120 relaxations in a learned potential. The search had no starts from the learned potential PET-MAD. In 3,051 other cases its starts gave a neutral form over 0.1 eV (4% of a typical gap) below the other first starts' in 1.0%, and such a form of another defect in 2.4%. That test covered only neutral states. r²SCAN+rVV10 relaxed the lowest few at each charge in the main cell of 108 sites at Γ, and HSE06, which has no dispersion here, relaxed the lowest few of those, and each charge's shape at the next. r²SCAN+rVV10 also tried HSE06's lowest. rev-vdW-DF2 relaxed only r²SCAN+rVV10's lowest, or failing that HSE06's. Each of these three functionals has its own lattice, which is held. Forces were brought under 0.025 eV/Å. The charges from −2 to +2 were tried. The screened hybrid is a single point on HSE06's structure. It is r²SCAN with a share of exact exchange that follows the sheet's calculated screening, from 9% at short range to 100% at long range. Spin–orbit coupling is only in the values that name it, which are single points with any moment along the normal. Each listed charge's lowest state in the main cell was tested by our DFT code's search for lower electronic states. A charged cell is corrected to a lone defect by our own form of the dielectric-slab correction (after Komsa and others, Phys. Rev. X 4, 031044), with r²SCAN+rVV10's static polarisabilities and the far atoms' potentials. VASP 6.6.1 repeated r²SCAN+rVV10's structures as single points.", "lab_check_and_known_error": "This kind missed its lab check for levels, sites and ionisation energies, and passed it for the type of doping. The levels were measured by tunnelling in Mo and W dichalcogenides on substrates, while these sheets are free, and are themselves uncertain by 0.1 to 0.35 eV. With spin–orbit shifts added, HSE06's one-electron levels missed 21 measured depths by 0.30 eV on average (14% of the gap, against a mark of 10%), mostly by being shallower, and ordered 87% of clearly different pairs rightly. Its charge transition levels missed 12 by 0.29 eV (15%), the screened hybrid's by 0.27 (14%), and both ordered only 55% rightly. HSE06 had the measured type of doping in 24 of 26 cases, and the site, shape or spin in 10 of 14, some of them measured on thicker crystals, and two hosts' ionisation energies missed by 3% on average. Before doubtful measurements were set aside those were 25 of 29, 10 of 15 and, for three hosts, 6%. No formation energy was checked against a measurement. In r²SCAN+rVV10, and mostly in Mo and W dichalcogenides, a cell about twice as large moved formation energies and levels by 0.02 eV on average (under 1% of the mean energy or gap), though a shallow carrier's can move by 0.2. In that functional VASP repeated 49 formation energies to 0.02 eV on average (0.7% of their mean size), and 99 levels to under 0.01 eV (0.3% of the gap). In 59 cases from across this kind, a search with three times the starts found an HSE06 state that was over 0.1 eV lower (4% of a typical gap) at 10 of 195 charges, by up to 0.85 eV, though at none in a Mo or W dichalcogenide.", "definitions": "A defect counts as named while its guests stay near their sites and no other atom leaves its own by most of a bond. Other defects of the same atoms, such as swaps, weren't searched in full. Charge transition levels are thermodynamic, between the lowest shapes and spins found at each charge, and include the weakly screened energy of charging a sheet in vacuum. Of the band gaps, only the screened hybrid's and G₀W₀'s have that energy too, so a level just beyond another method's edge (a negative depth) can be inside a free sheet's gap. The screened hybrid's depths can be a few tenths of an eV too large, as its gap is mostly wider than G₀W₀'s and lacks spin–orbit coupling. A substrate or a dielectric would narrow the gap, and make donors and acceptors shallower. A carrier spreads over the cell if its mean weight on the outer half of the atoms is over 60% of that on all. A charge that is only such a carrier isn't counted, and a method that doesn't hold a charge has no value for its levels. A defect that is positive at mid-gap acts as a donor, and one that is negative as an acceptor, while a neutral one may still be a deep trap. There two charges are given where a level lies within 0.1 eV, and a neutral defect's spread carrier counts as given up. The screening length is 2π times the in-plane polarisability. One-electron levels are Kohn–Sham eigenvalues above that method's valence band, aligned by the far atoms with no charge correction. They're among the ten bands on either side of the last filled one, less those that spread over the cell. Without spin or spin–orbit coupling each holds two electrons. HSE06's solid reservoirs have r²SCAN+rVV10's cells, which are scaled to its own minimum unless they hold layers, chains or molecules. In a limit that is rich in one of the host's elements, the monolayer sets the other's, and no further compound is considered. A method in which the monolayer is unstable against its elements has no such limits. Heights count from the bent sheet, and nearest atoms are in Å from the defect's middle, with z along the normal. Moments are Hirshfeld's. A small v is a vacancy.", "notes": ["In HSE06 the charge -1 is stable over less than 0.15 eV, which is within the method's error."], "host_values": {"lattice_constants_Å": {"HSE06": [3.678], "r²SCAN+rVV10": [3.678], "rev-vdW-DF2": [3.664]}, "bonds_in_HSE06_Å": {"Zr–S": [2.56]}, "band_gap_eV": {"HSE06": 2.05, "screened hybrid": 2.86, "r²SCAN+rVV10": 1.54, "rev-vdW-DF2": 1.14, "r²SCAN+rVV10 with spin–orbit coupling": 1.49, "G₀W₀ from r²SCAN, on HSE06's structure": 2.77}, "valence_band_from_the_vacuum_eV": {"HSE06": -7.11, "screened hybrid": -7.51, "r²SCAN+rVV10": -6.8, "rev-vdW-DF2": -6.59, "r²SCAN+rVV10 with spin–orbit coupling": -6.76}, "static_screening_length_in_r²SCAN+rVV10_Å": 122.3, "carriers_trapped_by_the_perfect_sheet": {"about": "In the same cells and methods, the sheet with no defect was searched for a pair of holes or of electrons that traps itself, from joined atoms and broken bonds, and in HSE06 for a single carrier, from a few distortions. A positive depth means that they are lower trapped than in the band, and a negative one that the state is metastable. No barrier to trapping was calculated, and none of this was checked against a measurement.", "states": [{"carriers": "two holes", "structure_in_HSE06": "Of the host's atoms, these have drawn together: S–S from 3.68 to 2.08 Å. Of the host's atoms, these have drawn apart: S–Zr from 2.56 to 3.67 Å (×2). The sheet bends by 0.3 Å across the cell.", "transition": "(+2/0)", "above_the_valence_band_eV": {"HSE06": -0.04, "screened hybrid": 0.24, "r²SCAN+rVV10": -0.44}}]}, "formation_energy_eV_per_formula_unit": {"HSE06": -5.29, "r²SCAN+rVV10": -5.19, "rev-vdW-DF2": -4.7}}, "formation_energy_when_neutral_eV": {"from diamond-structure Si and hcp Zr": {"HSE06": 4.22, "r²SCAN+rVV10": 4.24, "rev-vdW-DF2": 3.85, "r²SCAN+rVV10 in VASP": 4.25}, "on the two limits": "They are lower bounds, since a guest's own compounds with the host's elements may form first, which can raise them by several eV.", "Zr-rich, with Si from diamond-structure Si": {"HSE06": 4.22, "r²SCAN+rVV10": 4.24, "rev-vdW-DF2": 3.85}, "S-rich, with Si from diamond-structure Si": {"HSE06": -1.07, "r²SCAN+rVV10": -0.95, "rev-vdW-DF2": -0.85}}, "charge_with_the_Fermi_level_at_mid_gap": {"HSE06": "0", "screened hybrid": "0", "r²SCAN+rVV10": "0", "rev-vdW-DF2": "0"}, "charges_stable_within_the_gap": {"HSE06": [2, 0, -1], "screened hybrid": [2, 0, -1, -2]}, "charge_transition_levels": [{"transition": "(+2/+1)", "from_the_vacuum_eV": {"HSE06": -6.28, "screened hybrid": -6.43, "r²SCAN+rVV10": -6.47, "r²SCAN+rVV10 with spin–orbit coupling": -6.47, "r²SCAN+rVV10 in VASP": -6.49}, "above_the_valence_band_eV": {"HSE06": 0.83, "screened hybrid": 1.08, "r²SCAN+rVV10": 0.33, "r²SCAN+rVV10 with spin–orbit coupling": 0.28}, "below_the_conduction_band_eV": {"HSE06": 1.22, "screened hybrid": 1.78, "r²SCAN+rVV10": 1.21, "r²SCAN+rVV10 with spin–orbit coupling": 1.21}, "notes_on_the_results": {"caution": ["In HSE06 the charge +1 is never the lowest (negative U)."]}}, {"transition": "(+1/0)", "caution": "Some of these results are doubtful; see the notes after them.", "from_the_vacuum_eV": {"HSE06": -7.02, "screened hybrid": -7.06, "r²SCAN+rVV10": -6.99, "r²SCAN+rVV10 with spin–orbit coupling": -6.99, "r²SCAN+rVV10 in VASP": -6.99}, "above_the_valence_band_eV": {"HSE06": 0.09, "screened hybrid": 0.45, "r²SCAN+rVV10": -0.19, "r²SCAN+rVV10 with spin–orbit coupling": -0.24}, "below_the_conduction_band_eV": {"HSE06": 1.97, "screened hybrid": 2.41, "r²SCAN+rVV10": 1.73, "r²SCAN+rVV10 with spin–orbit coupling": 1.73}, "notes_on_the_results": {"caution": ["In HSE06 the perfect sheet's own level for trapped holes is deeper than this one or within 0.2 eV of it, so in this step the defect holds them little better, if at all. In HSE06 the charge +1 is never the lowest (negative U)."]}}, {"transition": "(0/-1)", "from_the_vacuum_eV": {"HSE06": -5.09, "screened hybrid": -5.1, "r²SCAN+rVV10": -5.21, "rev-vdW-DF2": -5.37, "r²SCAN+rVV10 with spin–orbit coupling": -5.21, "r²SCAN+rVV10 in VASP": -5.2}, "above_the_valence_band_eV": {"HSE06": 2.02, "screened hybrid": 2.41, "r²SCAN+rVV10": 1.59, "rev-vdW-DF2": 1.22, "r²SCAN+rVV10 with spin–orbit coupling": 1.55}, "below_the_conduction_band_eV": {"HSE06": 0.03, "screened hybrid": 0.45, "r²SCAN+rVV10": -0.06, "rev-vdW-DF2": -0.08, "r²SCAN+rVV10 with spin–orbit coupling": -0.06}}, {"transition": "(-1/-2)", "from_the_vacuum_eV": {"HSE06": -4.88, "screened hybrid": -4.89, "r²SCAN+rVV10": -4.97, "rev-vdW-DF2": -5.16, "r²SCAN+rVV10 with spin–orbit coupling": -4.97, "r²SCAN+rVV10 in VASP": -4.97}, "above_the_valence_band_eV": {"HSE06": 2.23, "screened hybrid": 2.62, "r²SCAN+rVV10": 1.83, "rev-vdW-DF2": 1.44, "r²SCAN+rVV10 with spin–orbit coupling": 1.79}, "below_the_conduction_band_eV": {"HSE06": -0.18, "screened hybrid": 0.24, "r²SCAN+rVV10": -0.29, "rev-vdW-DF2": -0.3, "r²SCAN+rVV10 with spin–orbit coupling": -0.29}}, {"transition": "(+2/0)", "from_the_vacuum_eV": {"HSE06": -6.65, "screened hybrid": -6.74, "r²SCAN+rVV10": -6.73, "rev-vdW-DF2": -6.73, "r²SCAN+rVV10 with spin–orbit coupling": -6.73, "r²SCAN+rVV10 in VASP": -6.74}, "above_the_valence_band_eV": {"HSE06": 0.46, "screened hybrid": 0.76, "r²SCAN+rVV10": 0.07, "rev-vdW-DF2": -0.13, "r²SCAN+rVV10 with spin–orbit coupling": 0.02}, "below_the_conduction_band_eV": {"HSE06": 1.59, "screened hybrid": 2.1, "r²SCAN+rVV10": 1.47, "rev-vdW-DF2": 1.27, "r²SCAN+rVV10 with spin–orbit coupling": 1.47}}], "agreement_of_the_methods": "HSE06, r²SCAN+rVV10 and rev-vdW-DF2 agree on the sign of the formation energy from the elements, and span 0.39 eV, or 9% of the largest. HSE06, screened hybrid, r²SCAN+rVV10 and rev-vdW-DF2 agree on its charge at mid-gap. From the vacuum, the 3 functionals' (+2/+1) levels span 0.19 eV, or 9% of HSE06's gap. From the vacuum, the 3 functionals' (+1/0) levels span 0.07 eV, or 3% of HSE06's gap. From the vacuum, the 4 functionals' (0/-1) levels span 0.28 eV, or 14% of HSE06's gap. From the vacuum, the 4 functionals' (-1/-2) levels span 0.28 eV, or 14% of HSE06's gap. From the vacuum, the 4 functionals' (+2/0) levels span 0.09 eV, or 4% of HSE06's gap.", "states": [{"charge": 2, "method": "HSE06", "net_spin_μB": 0, "structure": "One S lies 0.20 Å from the sheet's middle plane, bridging two atoms, with 1 S at 2.09 Å, 1 Si at 2.20 Å and 2 Zr at 2.73 and 2.97 Å. One Si lies 0.59 Å along the normal and 0.72 Å sideways from a site of Zr, with 4 S at 2.09, 2.12 (×2) and 2.20 Å and 2 Zr at 3.24 Å. From it, that site's other neighbours are 2 S at 3.16 and 3.99 Å. A site of S is empty, and around it Zr–Zr is 4.15 Å, against 3.68 Å in the perfect sheet. Those two sites are 2.57 Å apart. The sheet bends by 0.4 Å across the cell.", "Bader_charges_e": ["S -0.81", "Si +2.68"], "one_electron_levels_in_the_gap_eV": {"HSE06": [], "r²SCAN+rVV10 with spin–orbit coupling": []}, "charge_correction_eV": 1.77, "nearest_atoms": ["S -0.15 0.47 -0.01", "Si 0.07 -1.66 0.49", "S -1.62 0.17 -1.46", "S 1.96 -1.92 1.35", "S -1.68 -2.06 1.61", "S 0.02 -2.85 -1.27", "Zr -2.00 2.46 -0.25", "Zr 2.09 2.21 -0.92", "Zr -1.82 -4.25 0.06", "Zr 1.99 -4.21 -0.05", "S -0.08 3.31 -1.75", "S 2.35 0.17 -2.22", "S 3.52 1.19 0.89", "S 1.91 4.13 0.95", "S -3.48 1.26 1.41", "S 0.12 -5.17 1.44", "S -1.70 4.37 1.26", "Zr 3.78 -0.86 -0.58", "Zr -3.69 -0.94 0.11"], "next_states_found": [{"higher_by_eV": {"HSE06": 0.21}, "net_spin_μB": 0, "structure": "One S lies 0.85 Å inwards and 1.09 Å sideways from a site of S, with 1 S at 2.10 Å, 1 Si at 2.16 Å and 1 Zr at 2.80 Å. From it, that site's other neighbours are 1 Zr at 3.50 Å. One Si lies 0.29 Å along the normal and 0.84 Å sideways from a site of Zr, with 4 S at 2.10 (×2), 2.13 and 2.16 Å and 2 Zr at 3.13 and 3.24 Å. From it, that site's other neighbours are 2 S at 3.01 and 3.88 Å. Those two sites are 2.56 Å apart. The sheet bends by 0.5 Å across the cell."}]}, {"charge": 1, "method": "HSE06", "net_spin_μB": 1, "structure": "One Si lies 0.64 Å along the normal and 0.51 Å sideways from a site of Zr, with 4 S at 2.12 (×2), 2.15 and 2.17 Å and 2 Zr at 3.36 Å. From it, that site's other neighbours are 2 S at 3.28 and 3.66 Å. Around a taken site of Zr, S–S has closed from 3.57 to 2.97 Å. The sheet bends by 0.4 Å across the cell.", "largest_moments_μB": ["S 0.57", "S 0.26"], "Bader_charges_e": ["Si +2.67"], "one_electron_levels_in_the_gap_eV": {"HSE06": ["1.20: down, empty, 84% on S, 15% on Zr"], "r²SCAN+rVV10 with spin–orbit coupling": ["0.37: empty"]}, "charge_correction_eV": 0.44, "nearest_atoms": ["Si 0.00 0.00 -0.49", "S -1.85 1.13 -0.58", "S -0.50 -1.86 -1.38", "S 1.36 1.25 -1.56", "S 1.11 -0.59 1.25", "S -0.35 2.54 1.56", "S -2.45 -1.08 2.00", "Zr 1.42 -2.99 0.07", "Zr 3.32 0.28 -0.01", "Zr -4.07 0.13 0.66", "Zr -2.34 -2.91 0.42", "Zr 1.39 3.53 -0.07", "Zr -2.26 3.59 0.29", "S 3.20 -1.88 -1.40"], "next_states_found": [{"higher_by_eV": {"HSE06": 0.1}, "net_spin_μB": 1, "structure": "One Si lies 0.10 Å along the normal and 0.76 Å sideways from a site of Zr, with 4 S at 2.14 (×3) and 2.15 Å and 2 Zr at 3.14 and 3.35 Å. From it, that site's other neighbours are 2 S at 3.48 and 3.55 Å. The sheet bends by 0.2 Å across the cell."}, {"higher_by_eV": {"HSE06": 0.67}, "net_spin_μB": 1, "structure": "One S lies 0.20 Å from the sheet's middle plane, bridging two atoms, with 1 S at 2.09 Å, 1 Si at 2.20 Å and 2 Zr at 2.73 and 2.97 Å. One Si lies 0.59 Å along the normal and 0.73 Å sideways from a site of Zr, with 4 S at 2.09, 2.12 (×2) and 2.20 Å and 2 Zr at 3.24 Å. From it, that site's other neighbours are 2 S at 3.16 and 3.98 Å. A site of S is empty, and around it Zr–Zr is 4.16 Å, against 3.68 Å in the perfect sheet. Those two sites are 2.56 Å apart. The sheet bends by 0.4 Å across the cell."}]}, {"charge": 0, "method": "HSE06", "net_spin_μB": 0, "structure": "One Si lies 0.69 Å along the normal and 0.37 Å sideways from a site of Zr, with 4 S at 2.14 (×2) and 2.17 (×2) Å. From it, that site's other neighbours are 2 S at 3.51 Å. The sheet bends by 0.3 Å across the cell.", "Bader_charges_e": ["Si +2.64"], "one_electron_levels_in_the_gap_eV": {"HSE06": [], "r²SCAN+rVV10 with spin–orbit coupling": []}, "nearest_atoms": ["Si 0.00 0.00 -0.52", "S -1.86 1.07 -0.84", "S 1.12 -0.65 1.22", "S 1.46 1.28 -1.44", "S -0.38 -1.90 -1.44", "S -0.17 2.58 1.86", "S -2.32 -1.14 1.86", "Zr 3.38 0.22 0.05", "Zr 1.50 -3.03 0.05", "Zr -2.02 3.36 0.51", "Zr -3.92 0.07 0.52", "Zr 1.46 3.43 0.29", "Zr -2.24 -2.98 0.29", "S 3.32 -1.92 -1.37"], "next_states_found": [{"higher_by_eV": {"HSE06": 0.17}, "net_spin_μB": 0, "structure": "One Si lies on a site of Zr, with 6 S at 2.34 Å."}]}, {"charge": -1, "method": "HSE06", "net_spin_μB": 1, "structure": "One Si lies on a site of Zr, with 6 S at 2.36 Å.", "largest_moments_μB": ["Si 0.10", "Zr 0.08", "Zr 0.08", "Zr 0.07", "Zr 0.07", "Zr 0.07", "Zr 0.07"], "Bader_charges_e": ["Si +2.23"], "one_electron_levels_in_the_gap_eV": {"HSE06": ["1.52: up, filled, 51% on Zr, 40% on S, 10% on Si", "1.87: down, empty, 53% on Zr, 39% on S, 8% on Si"], "r²SCAN+rVV10 with spin–orbit coupling": ["1.17: filled", "1.33: empty"]}, "charge_correction_eV": 0.45, "nearest_atoms": ["Si 0.00 0.00 -0.01", "S 0.01 1.94 1.33", "S 1.69 -0.98 1.32", "S -1.68 -0.98 1.33", "S -1.69 0.97 -1.34", "S 1.69 0.97 -1.35", "S 0.00 -1.95 -1.35", "Zr -1.81 3.14 0.00", "Zr -3.63 0.00 0.00", "Zr 1.82 -3.14 -0.01", "Zr 1.82 3.14 -0.02", "Zr 3.63 0.00 -0.01", "Zr -1.81 -3.14 -0.02"]}, {"charge": -2, "method": "HSE06", "net_spin_μB": 0, "structure": "One Si lies on a site of Zr, with 6 S at 2.40 Å.", "Bader_charges_e": ["Si +1.84"], "one_electron_levels_in_the_gap_eV": {"HSE06": ["1.55: filled, 48% on Zr, 40% on S, 11% on Si"], "r²SCAN+rVV10 with spin–orbit coupling": ["1.23 (×2): filled"]}, "charge_correction_eV": 1.76, "nearest_atoms": ["Si 0.00 0.00 0.02", "S 1.73 1.00 -1.31", "S -1.73 1.00 -1.32", "S 0.00 -1.99 -1.32", "S 1.73 -1.00 1.36", "S -1.73 -0.99 1.35", "S 0.00 2.00 1.36", "Zr 1.81 -3.13 0.02", "Zr -1.81 -3.13 0.02", "Zr 3.62 0.00 0.03", "Zr -1.81 3.14 0.02", "Zr 1.81 3.14 0.03", "Zr -3.62 0.00 0.01"]}], "lowest_neutral_shapes_of_the_search": [{"method": "r²SCAN+rVV10, roughly, in the small cell", "above_the_lowest_eV": 0.0, "net_spin_μB": 0, "structure": "One Si lies 0.73 Å along the normal and 0.39 Å sideways from a site of Zr, with 4 S at 2.15 (×2) and 2.19 (×2) Å. From it, that site's other neighbours are 2 S at 3.49 and 3.51 Å."}, {"method": "r²SCAN+rVV10, roughly, in the small cell", "above_the_lowest_eV": 0.15, "net_spin_μB": 0, "structure": "One Si lies on a site of Zr, with 6 S at 2.34 (×4) and 2.37 (×2) Å."}, {"method": "r²SCAN+rVV10, roughly, in the small cell", "above_the_lowest_eV": 0.16, "net_spin_μB": 0, "structure": "One Si lies 0.27 Å along the normal and 0.30 Å sideways from a site of Zr, with 5 S at 2.19 and 2.30 (×4) Å. From it, that site's other neighbours are 1 S at 3.19 Å. Around a taken site of Zr, S–S has closed from 3.68 to 3.19 Å and S–S has closed from 3.68 to 3.23 Å."}, {"method": "r²SCAN+rVV10, roughly, in the small cell", "above_the_lowest_eV": 0.28, "net_spin_μB": 0, "structure": "One Si lies 0.69 Å sideways from a site of Zr, with 4 S at 2.15 (×2) and 2.18 (×2) Å and 3 Zr at 3.16 and 3.42 (×2) Å. From it, that site's other neighbours are 2 S at 3.38 Å. The sheet bends by 0.1 Å across the cell."}], "run_times": ["r²SCAN+rVV10 single point in our DFT code (36 atoms): 11 s on 4 vCPUs (AMD EPYC).", "r²SCAN+rVV10 rough relaxations of the search, up to eight in turn, in our DFT code, 14 runs (36 atoms): 29 to 515 s each on 4 vCPUs (AMD EPYC 9755).", "relaxations with a learned potential, and not DFT (36 atoms): 6 s on one shared H100.", "r²SCAN+rVV10 single point in our DFT code, 7 runs (108 atoms): 29 to 135 s each on 16 vCPUs (AMD EPYC, AMD EPYC 9755, Intel Xeon 6975P-C).", "r²SCAN+rVV10 relaxation in our DFT code, 12 runs (108 atoms): 88 to 368 s each on 16 vCPUs (AMD EPYC 9755, Intel Xeon 6975P-C).", "HSE06 single point in our DFT code (108 atoms): 15 s on one H200.", "HSE06 relaxation in our DFT code, 13 runs (108 atoms): 13 to 44 s each on one H100.", "HSE06 search for a lower electronic state in our DFT code, 5 runs (108 atoms): 36 to 77 s each on one H100.", "r²SCAN+rVV10 search for a lower electronic state in our DFT code, 5 runs (108 atoms): 286 to 341 s each on 16 vCPUs (AMD EPYC 9755).", "screened hybrid single point in our DFT code (108 atoms): 24 s on one H100.", "screened hybrid single point with a search for a lower electronic state in our DFT code, 5 runs (108 atoms): 38 to 76 s each on one H100.", "rev-vdW-DF2 single point in our DFT code (108 atoms): 21 s on 16 vCPUs (AMD EPYC).", "rev-vdW-DF2 relaxation with a search for a lower electronic state in our DFT code, 5 runs (108 atoms): 96 to 604 s each on 16 vCPUs (AMD EPYC 9755).", "r²SCAN+rVV10 spin–orbit single point in our DFT code (108 atoms): 16 s on one H200.", "r²SCAN+rVV10 spin–orbit single point with a search for a lower electronic state in our DFT code, 5 runs (108 atoms): 19 to 28 s each on one H100."]}